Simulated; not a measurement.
{"formula": "Cs3Cu3P2", "space_group": "R-3m", "property": "effective masses", "method": {"name": "r²SCAN+rVV10 without spin–orbit coupling or phonons, as the bare bands' conductivity masses, averaged over each edge's carriers at 300 K", "program": "The DFT code and BoltzTraP2 26.3.1", "known_error": "In our tests against HSE06 with spin–orbit coupling, r²SCAN's mean masses were 8% off for the electrons of 12 semiconductors and 13% off for the holes of nine, which were mostly too light."}, "notes": ["A carrier's mass is the harmonic mean over directions.", "The distance to the next band is the least at one k-point, among the states within 0.1 eV of the edge.", "Coordinates of k are in the reciprocal axes of the conventional cell.", "The remaining notes are on the crystal's structure and ground state.", "The gap in r²SCAN+rVV10 is typically 20 to 30% too narrow, by our tests."], "structure": {"cell": {"a": 6.149, "c": 20.459}, "sites": [["Cs", "3a", 0, 0, 0], ["Cs", "6c", 0, 0, 0.4082], ["Cu", "9d", 0.5, 0, 0.5], ["P", "6c", 0, 0, 0.2322]], "relaxed_in": "r²SCAN+rVV10", "starting_structure": "a calculated one, made by putting other elements into a structure from the Materials Project or the Crystallography Open Database and relaxing it with the learned potential PET-OMat"}, "values": {"electron_mass_mₑ": 0.52, "electron_masses_by_direction_mₑ": {"in the ab plane": 0.5, "along c": 0.56}, "electron_density_of_states_mass_mₑ": 0.92, "effective_density_of_conduction_states_at_300_K_per_cm3": 2.2e+19, "conduction_bottom_at": "zone-boundary point k = (0, 0, 1.5)", "distance_to_the_next_conduction_band_eV": 0.0, "hole_mass_mₑ": 1.3, "hole_masses_by_direction_mₑ": {"in the ab plane": 1.3, "along c": 1.3}, "hole_density_of_states_mass_mₑ": 2.8, "effective_density_of_valence_states_at_300_K_per_cm3": 1.2e+20, "valence_top_at": "zone-boundary point k = (0, 0.5, 1)", "distance_to_the_next_valence_band_eV": 0.19}, "ground_state": {"method": "r²SCAN+rVV10", "program": "dft", "energy_above_hull_meV_per_atom": 0, "magnetic_order": "none"}, "notes_on_the_results": {"notes": ["Two bands meet at the conduction bottom, to within 5 meV."]}, "run_times": {"this_property": ["r²SCAN+rVV10 single point with band energies (8 atoms, 50 k-points, bands at 32 k-points): 7 s on 4 vCPUs (Intel Xeon).", "r²SCAN+rVV10 single point with band energies, 5 runs (8 atoms, 50 k-points): from 7 s (bands at 151 k-points) to 10 s (bands at 320 k-points) on 16 vCPUs, summing to 46 s.", "BoltzTraP2, band interpolation and Boltzmann transport (8 atoms, 4 bands, 611 irreducible k-points): 14 s on 4 vCPUs (Intel Xeon).", "Together these used 14 vCPU-minutes."]}}